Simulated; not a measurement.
{"formula": "Ti12NiAl3", "space_group": "P4/mmm", "property": "relaxed structure and formation energy", "method": {"name": "r²SCAN", "program": "dft", "known_error": "On alloys and other crystals with few anions or none in our tests, it missed measured formation enthalpies by 0.05 eV per atom and volumes by 1.5% on average. Its competing phases and elements may have used any of our builds. Put on one zero, their energies agreed within 0.13 meV per atom in nine of ten, but about one magnetic run in fifty ended in another state."}, "notes": ["A learned potential took the relaxation's first steps, and DFT finished it. No distortion of lower symmetry was looked for, except any that an order of spins or orbitals brings, so the crystal may be unstable against one.", "The hull is built from a list of measured and predicted phases of these elements, in the same method. Most of those were relaxed by a learned potential and then loosely by DFT, which in a few left the potential's cell as it was.", "In our tests the cohesive energies of 22 transition metals missed by 0.4 eV per atom on average, and a compound carries its elements' errors in proportion.", "The states at the Fermi level are averaged over about 0.1 eV.", "A label such as Ti1 counts that element's sites, in the structure's order.", "The formation energy is relative to ω-Ti (lower in r²SCAN than its usual form), ferromagnetic fcc Ni and fcc Al.", "Our list of phases has no other structure of this formula, so none was compared."], "caution": "Some of these results are doubtful; see the notes after them.", "values": {"formation_energy_eV_per_atom": -0.213, "energy_above_hull_meV_per_atom": 61, "cohesive_energy_eV_per_atom": 4.69, "band_gap_eV": 0.0, "states_at_fermi_level_per_eV_per_atom": 1.02, "unenhanced_sommerfeld_coefficient_mJ_per_K2_per_mol_of_atoms": 2.41, "density_g_per_cm3": 4.56, "volume_Å3_per_atom": 16.24, "magnetic_order": "antiferromagnetic", "kind_of_order_is_decided_in_this_method": true, "net_moment_μB_per_formula_unit": 0.0, "dimensions_of_bonding": 3, "is_polar": false, "nearest_neighbours_Å": {"Ti–Ni": 2.77, "Ti–Ti": 2.77, "Ti–Al": 2.84}, "neighbours": {"Ti1": "8 Ti at 2.77 Å and 4 Ni at 2.84 Å [cuboctahedron]", "Ti2 and Ti3": "4 Al at 2.84 Å and 8 Ti at 2.84 to 2.90 Å [cuboctahedron]", "Ti4": "8 Ti (2 at 2.77 and 6 at 2.84 Å), 2 Ni at 2.77 Å and 2 Al at 2.85 Å [cuboctahedron]", "Ti5": "8 Ti (4 at 2.84, 2 at 2.86 and 2 at 2.90 Å) and 4 Al (2 at 2.86 and 2 at 2.89 Å) [cuboctahedron]", "Ni": "12 Ti (8 at 2.77 and 4 at 2.84 Å) [cuboctahedron]", "Al1 and Al2": "12 Ti at 2.84 to 2.89 Å [cuboctahedron]"}, "shortest_distances_of_other_pairs_Å": {"Ni–Al": 3.93}, "lowest_mixture_of_other_formulas": [{"formula": "Ti3Al", "space_group": "P6_3/mmc", "share_of_atoms": 0.75, "formation_energy_eV_per_atom": -0.296, "structure_is_from": "the Materials Project"}, {"formula": "Ti2Ni", "space_group": "Fd-3m", "share_of_atoms": 0.188, "formation_energy_eV_per_atom": -0.28, "structure_is_from": "the Materials Project"}, {"formula": "Ti", "share_of_atoms": 0.062}], "energy_above_that_mixture_meV_per_atom": 61}, "structure": {"cell": {"a": 4.02, "c": 16.074}, "sites": [["Ti", "1a", 0, 0, 0], ["Ti", "1b", 0, 0, 0.5], ["Ti", "2g", 0, 0, 0.2437], ["Ti", "4i", 0, 0.5, 0.1189], ["Ti", "4i", 0, 0.5, 0.3736], ["Ni", "1c", 0.5, 0.5, 0], ["Al", "1d", 0.5, 0.5, 0.5], ["Al", "2h", 0.5, 0.5, 0.2446]], "relaxed_in": "r²SCAN", "before_relaxation": {"source": "a calculated one from the Alexandria database", "space_group": "P4/mmm", "cell": {"a": 4.019, "c": 16.122}, "sites": [["Ti", "1a", 0, 0, 0], ["Ti", "1b", 0, 0, 0.5], ["Ti", "2g", 0, 0, 0.2454], ["Ti", "4i", 0, 0.5, 0.1203], ["Ti", "4i", 0, 0.5, 0.3741], ["Ni", "1c", 0.5, 0.5, 0], ["Al", "1d", 0.5, 0.5, 0.5], ["Al", "2h", 0.5, 0.5, 0.2458]]}}, "notes_on_the_results": {"notes": ["DFT often gives a metal weak moments that the real one lacks, so this one's may not be real."]}, "run_times": {"relaxation_and_ground_state": ["The learned potential PET-OMat, first guess at the structure, which DFT may not use (16 atoms): 8 s on 4 vCPUs (Intel Xeon).", "r²SCAN single point, 3 runs (16 atoms): from 12 s (196 k-points, light settings) to 51 s (32 k-points, spin-polarised) on 4 vCPUs, summing to 98 s.", "r²SCAN single point, 12 runs (spin-polarised): from 14 s (16 atoms, 196 k-points, light settings) to 2.8 min (32 atoms, 396 k-points) on 16 vCPUs, summing to 8.4 min.", "r²SCAN relaxation, 3 runs (spin-polarised): from 22 s (16 atoms, 243 k-points, 5 steps) to 78 s (32 atoms, 80 k-points, 5 steps) on 16 vCPUs (AMD EPYC), summing to 2.0 min.", "r²SCAN single point with band energies (32 atoms, 396 k-points, bands at 114 k-points, spin-polarised): 4.1 min on 16 vCPUs (AMD EPYC).", "Together these used 4.0 vCPU-hours."]}}